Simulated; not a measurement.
{"material": "4 layers of BN, stacked as Ab Bc Cb Ba", "series": ["4 layers of BN: the stacking changes"], "method": "Plane-wave PAW DFT in VASP, with static nuclei and a dipole correction, for a free-standing stack. It's relaxed in r²SCAN+rVV10 at 550 eV and 15×15 k-points, and again in each of rev-vdW-DF2, optB86b-vdW and LDA, on that method's own lattice. The lattice is the lone layer's. HSE06-D3(BJ) gives single points on the r²SCAN+rVV10 structures, at 450 eV and 12×12 k-points. Levels are generalised Kohn–Sham ones, on the mesh and the lines of symmetry, or for HSE06 on its mesh and at the main method's edges and valleys. Spin–orbit coupling is left out unless it's named, and starts with spin were tried in r²SCAN+rVV10. Each layer's type of structure is assumed, and it may never have been made in that form. The stacking is chosen, and keeps its threefold symmetry. It needn't be the lowest. The FFT grids are set by hand, so that compared runs share them, and VASP warns wherever one is under its accurate size.", "definitions": "A stacking's letters are its planes' sites from the bottom, with capitals for the anions and a space between layers. Two layers are parallel if the sites run the same way from the first plane of each to its second. The binding energy is against the layers alone on the same lattice, per area of one interface, and a spacing is between the facing planes of atoms. The potential's step is the electrostatic potential in the vacuum above less that below, and so is positive where the dipole points up. An electron's vacuum level is that much higher below than above. The polarisation is the dipole per area, which is ε₀ times the step. The moved electrons are those that cross the middle of a gap as the layers are put together.", "known_errors": ["Against measurements, r²SCAN+rVV10's mean absolute error, as a share of their mean, is 16% for the steps of BN's and four dichalcogenides' parallel stacks of 2 to 6 layers (chiefly Wang et al., arXiv:2108.07659, and Cao et al., arXiv:2407.20303; 14 values, mostly too low; 18% in changes between like cases, with 13 of 16 the right way; mark met); 0.3% for hexagonal layers' lattice constants, against their bulk crystals' (11 values, mostly too high; 2.2% in changes between like cases, with 53 of 53 the right way; mark met); 1.6% for the distances between layers' middles, against their bulk crystals' (13 values, mostly too high; 3.4% in changes between like cases, with 67 of 67 the right way; mark met). The marks are our own, and were set beforehand.", "r²SCAN+rVV10's steps are 10% off measured ones in bilayers and 20% in thicker stacks, for BN and dichalcogenides. It puts MoS₂'s above those of WS₂, MoSe₂ and WSe₂, where the one study of all four puts it lowest.", "The LDA has no long-range dispersion. Its binding energies in an early sample of bilayers differ from r²SCAN+rVV10's by 34% (144 cases, mostly below, and 50% at worst).", "Band edges and gaps weren't checked against measurements. These methods' gaps, HSE06's included, are usually under a free layer's quasiparticle gap."], "layers": [{"layer": "BN", "structure": "a flat honeycomb", "r²SCAN+rVV10": {"own_lattice_constant_A": 2.498, "strain_percent": 0.0, "size_of_its_own_step_V": 0.0}}], "each_layer_against_the_one_below": ["parallel", "antiparallel", "parallel"], "lattice_constant_A": {"r²SCAN+rVV10": 2.498, "rev-vdW-DF2": 2.509, "optB86b-vdW": 2.51, "LDA": 2.489}, "binding_energy_meV_per_A2": {"r²SCAN+rVV10": 21.18, "LDA": 10.21}, "spacings_from_the_bottom_A": {"r²SCAN+rVV10": [3.278, 3.276, 3.275], "rev-vdW-DF2": [3.273, 3.277, 3.27], "optB86b-vdW": [3.259, 3.264, 3.255], "LDA": [3.228, 3.254, 3.223]}, "potential's_step_mV": {"r²SCAN+rVV10": 240.4, "rev-vdW-DF2": 276.2, "optB86b-vdW": 286.9, "LDA": 301.6, "HSE06-D3(BJ)": 227.5}, "methods_agree_on_its_sign": "yes", "polarisation_pC_per_m": {"r²SCAN+rVV10": 2.129, "rev-vdW-DF2": 2.446, "optB86b-vdW": 2.54, "LDA": 2.67, "HSE06-D3(BJ)": 2.014}, "rise_of_the_mean_potential_at_the_atoms_from_each_layer_to_the_next_mV": {"r²SCAN+rVV10": [141.9, 4.5, 91.3], "rev-vdW-DF2": [160.8, 6.6, 105.0], "rev-vdW-DF2 with spin–orbit coupling": [160.8, 6.6, 105.0], "optB86b-vdW": [161.2, 7.0, 114.7], "LDA": [161.3, 7.0, 129.3], "HSE06": [132.9, 4.2, 88.5]}, "electrons_moved_up_across_each_gap_1e12_per_cm2": {"r²SCAN+rVV10": [-3.28, 0.02, -2.96]}, "gap_eV": {"r²SCAN+rVV10": 4.772, "rev-vdW-DF2": 4.129, "rev-vdW-DF2 with spin–orbit coupling": 4.129, "optB86b-vdW": 4.139, "LDA": 3.995, "HSE06": 5.508}, "valence_and_conduction_edges_against_the_vacuum_above_eV": {"r²SCAN+rVV10": [-5.853, -1.08], "rev-vdW-DF2": [-5.762, -1.633], "rev-vdW-DF2 with spin–orbit coupling": [-5.762, -1.633], "optB86b-vdW": [-5.721, -1.582], "LDA": [-5.835, -1.84], "HSE06": [-6.396, -0.888]}, "their_places": {"r²SCAN+rVV10": ["K, with 100%, 0%, 0% and 0% on the layers from the bottom", "M, with 10%, 35%, 40% and 16% on the layers from the bottom"], "rev-vdW-DF2 with spin–orbit coupling": ["K, with 100%, 0%, 0% and 0% on the layers from the bottom", "M, with 9%, 33%, 41% and 17% on the layers from the bottom"], "HSE06": ["K, with 100%, 0%, 0% and 0% on the layers from the bottom", "M, with 10%, 34%, 40% and 15% on the layers from the bottom"]}, "r²SCAN+rVV10_structure": {"cell_A": [[2.1632, -1.2489, 0.0], [2.1632, 1.2489, 0.0], [0.0, 0.0, 24.0]], "fractional_positions": {"N": "0.0000 0.0000 0.2951; 0.3333 0.3333 0.4318; 0.6667 0.6667 0.5683; 0.3333 0.3333 0.7048", "B": "0.3333 0.3333 0.2952; 0.6667 0.6667 0.4318; 0.3333 0.3333 0.5683; 0.0000 0.0000 0.7047"}}, "run_times": ["r²SCAN+rVV10 relaxation in VASP, 3 runs (2 atoms): 38 to 69 s each on 8 vCPUs (AMD EPYC).", "r²SCAN+rVV10 relaxation in VASP (8 atoms): 271 s on 16 vCPUs (AMD EPYC).", "r²SCAN+rVV10 single point and bands in VASP (8 atoms): 84 s on 32 vCPUs (AMD EPYC).", "rev-vdW-DF2 relaxation in VASP, 3 runs (2 to 8 atoms): 31 to 316 s each on 8 vCPUs (AMD EPYC).", "rev-vdW-DF2 single point and bands in VASP (8 atoms): 92 s on 16 vCPUs (AMD EPYC).", "rev-vdW-DF2 single point and bands with spin–orbit coupling in VASP (8 atoms): 278 s on 32 vCPUs (AMD EPYC).", "optB86b-vdW relaxation in VASP, 3 runs (2 to 8 atoms): 43 to 330 s each on 8 vCPUs (AMD EPYC, Intel Xeon).", "optB86b-vdW single point and bands in VASP (8 atoms): 84 s on 16 vCPUs (AMD EPYC).", "LDA relaxation in VASP, 3 runs (2 to 8 atoms): 16 to 128 s each on 8 vCPUs (AMD EPYC, Intel Xeon).", "LDA single point and bands in VASP (8 atoms): 93 s on 16 vCPUs (AMD EPYC).", "r²SCAN+rVV10 single points with spin in VASP (8 atoms): 312 s on 16 vCPUs (AMD EPYC).", "r²SCAN+rVV10 single points of the layers, together and alone, in VASP (8 atoms): 272 s on 16 vCPUs (AMD EPYC).", "HSE06-D3(BJ) single point in VASP (8 atoms): 300 s on 32 vCPUs (AMD EPYC)."]}